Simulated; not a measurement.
{"material": "amorphous Mg₀.₅Sr₀.₅O₀.₆₁N₀.₂₆ on GaN", "family": "amorphous insulators on GaN and silicon carbide", "design": {"channel": "GaN", "host": "Mg", "guest": "Sr", "share": 0.5, "nitrogen": 0.3}, "what": "one periodic stack of amorphous Mg₀.₅Sr₀.₅O₀.₆₁N₀.₂₆ and GaN(0001), with two interfaces", "formula": "Ga120Mg34Sr34H18N140O47", "method": "Quenched from the melt with the learned potential PET-MAD, and partly relaxed in r²SCAN with the channel's inner planes held. The barriers use this stack's line-up, HSE06 edges for the channel, and dielectric-dependent PBE0 edges for the vibrating glass. The channel is two mirrored halves, whose backs are capped with hydrogen and face each other across a gap.", "check_against_measurements": {"summary": "Barriers for holes were compared with 18 photoemission values from three groups, mostly of simple oxides on GaN. A change of insulator within one group's values was 0.63 eV off, against 1.03 eV for predicting no change, but among the metal oxides alone it was hardly better than predicting no change. Barriers for electrons failed the same check (1.6 eV off, no better than no change), and oxynitrides, the interface's own dipole and the other properties are unchecked.", "properties": {"barrier for holes": {"bar": "missed, with an error in a change of 0.63 eV, where 0.5 was allowed and predicting no change gives 1.03", "least_change_taken_as_resolved": "0.65 eV"}}, "failed": {"barrier for electrons": "an error in a change of 1.63 eV, against a bar of 0.50 and 1.60 for predicting no change"}}, "caveats": ["By our own rule, a cell is partly crystallised if its cations' strongest Bragg peak is over half a perfect crystal's. Glassy ones have 0.15 to 0.4 of it, and some lie between.", "The hybrid's gaps of these glasses can miss those of real films by about 2 eV either way. Silica's is 9.9 eV against a measured 8.9 (Afanas'ev and Stesmans, 2000), and MgO's barriers on GaN are 2.3 eV for holes and 0.1 for electrons, against a measured 1.2 and 2.8 (Supardan and colleagues, 2019)."], "caution": "Some of these results are doubtful; see the notes after them.", "against_photoemission": "This very pair wasn't compared. In the check's MgO on GaN, the insulator's conduction edge over the channel's valence edge is 2.91 eV below one group's measured value, and the barrier for holes is 1.12 eV above one group's measured value. Nitrogen moves the valence edge, and this design may miss by another amount.", "quench_ps": 13.8, "partly_crystallised": false, "strongest_bragg_peak_of_the_cations": 0.251, "barriers_ev": {"electrons": null, "holes": null}, "r2scan_gap_at_one_k_point_ev": 0.004, "largest_force_left_ev_angstrom": 0.055, "structure_from_learned_potential": {"lattice_angstrom": [[9.567, 5.524, 0.0], [-9.567, 5.524, 0.0], [0.0, 0.0, 52.514]], "sites_fractional": [["Ga", 0.0059, 0.4964, 0.5375], ["Ga", 0.1681, 0.8325, 0.5389], ["Ga", 0.0045, 0.9978, 0.534], ["Ga", 0.1914, 0.3309, 0.5355], ["Ga", 0.3308, 0.6623, 0.5332], ["Ga", 0.3404, 0.1632, 0.5256], ["Ga", 0.4734, 0.4795, 0.5362], ["Ga", 0.6663, 0.8281, 0.5233], ["Ga", 0.5089, 0.9898, 0.5375], ["Ga", 0.6714, 0.3348, 0.5345], ["Ga", 0.829, 0.6663, 0.5416], ["Ga", 0.8357, 0.1658, 0.5274], ["N", 0.1643, 0.665, 0.5235], ["N", 0.3417, 0.9949, 0.523], ["N", 0.1699, 0.1612, 0.5207], ["N", 0.3306, 0.5008, 0.5196], ["N", 0.4979, 0.8277, 0.5204], ["N", 0.5062, 0.3351, 0.5216], ["N", 0.6573, 0.6538, 0.5247], ["N", 0.8365, 0.9979, 0.5214], ["N", 0.6674, 0.1647, 0.5223], ["N", 0.8395, 0.503, 0.5251], ["N", 0.9968, 0.8272, 0.5242], ["N", 0.0111, 0.3292, 0.5246], ["Ga", 0.1657, 0.6667, 0.4857], ["Ga", 0.3332, 0.9955, 0.4847], ["Ga", 0.1653, 0.1666, 0.4834], ["Ga", 0.3336, 0.5009, 0.4836], ["Ga", 0.4959, 0.8326, 0.4832], ["Ga", 0.5029, 0.336, 0.4837], ["Ga", 0.6662, 0.66, 0.4848], ["Ga", 0.8365, 0.0012, 0.4825], ["Ga", 0.6639, 0.1662, 0.4843], ["Ga", 0.8357, 0.5019, 0.4864], ["Ga", 0.9997, 0.8308, 0.4864], ["Ga", 0.0045, 0.3367, 0.4848], ["N", 0.0, 0.5, 0.4726], ["N", 0.1667, 0.8333, 0.4726], ["N", 0.0, 0.0, 0.4726], ["N", 0.1667, 0.3333, 0.4726], ["N", 0.3333, 0.6667, 0.4726], ["N", 0.3333, 0.1667, 0.4726], ["N", 0.5, 0.5, 0.4726], ["N", 0.6667, 0.8333, 0.4726], ["N", 0.5, 0.0, 0.4726], ["N", 0.6667, 0.3333, 0.4726], ["N", 0.8333, 0.6667, 0.4726], ["N", 0.8333, 0.1667, 0.4726], ["Ga", 0.0, 0.5, 0.4354], ["Ga", 0.1667, 0.8333, 0.4354], ["Ga", 0.0, 0.0, 0.4354], ["Ga", 0.1667, 0.3333, 0.4354], ["Ga", 0.3333, 0.6667, 0.4354], ["Ga", 0.3333, 0.1667, 0.4354], ["Ga", 0.5, 0.5, 0.4354], ["Ga", 0.6667, 0.8333, 0.4354], ["Ga", 0.5, 0.0, 0.4354], ["Ga", 0.6667, 0.3333, 0.4354], ["Ga", 0.8333, 0.6667, 0.4354], ["Ga", 0.8333, 0.1667, 0.4354], ["N", 0.1667, 0.6667, 0.4232], ["N", 0.3333, 1.0, 0.4232], ["N", 0.1667, 0.1667, 0.4232], ["N", 0.3333, 0.5, 0.4232], ["N", 0.5, 0.8333, 0.4232], ["N", 0.5, 0.3333, 0.4232], ["N", 0.6667, 0.6667, 0.4232], ["N", 0.8333, 1.0, 0.4232], ["N", 0.6667, 0.1667, 0.4232], ["N", 0.8333, 0.5, 0.4232], ["N", 0.0, 0.8333, 0.4232], ["N", 1.0, 0.3333, 0.4232], ["Ga", 0.1667, 0.6667, 0.3859], ["Ga", 0.3333, 1.0, 0.3859], ["Ga", 0.1667, 0.1667, 0.3859], ["Ga", 0.3333, 0.5, 0.3859], ["Ga", 0.5, 0.8333, 0.3859], ["Ga", 0.5, 0.3333, 0.3859], ["Ga", 0.6667, 0.6667, 0.3859], ["Ga", 0.8333, 1.0, 0.3859], ["Ga", 0.6667, 0.1667, 0.3859], ["Ga", 0.8333, 0.5, 0.3859], ["Ga", 0.0, 0.8333, 0.3859], ["Ga", 1.0, 0.3333, 0.3859], ["N", 0.0, 0.5, 0.3737], ["N", 0.1667, 0.8333, 0.3737], ["N", 0.0, 0.0, 0.3737], ["N", 0.1667, 0.3333, 0.3737], ["N", 0.3333, 0.6667, 0.3737], ["N", 0.3333, 0.1667, 0.3737], ["N", 0.5, 0.5, 0.3737], ["N", 0.6667, 0.8333, 0.3737], ["N", 0.5, 0.0, 0.3737], ["N", 0.6667, 0.3333, 0.3737], ["N", 0.8333, 0.6667, 0.3737], ["N", 0.8333, 0.1667, 0.3737], ["Ga", 0.0, 0.5, 0.3365], ["Ga", 0.1667, 0.8333, 0.3365], ["Ga", 0.0, 0.0, 0.3365], ["Ga", 0.1667, 0.3333, 0.3365], ["Ga", 0.3333, 0.6667, 0.3365], ["Ga", 0.3333, 0.1667, 0.3365], ["Ga", 0.5, 0.5, 0.3365], ["Ga", 0.6667, 0.8333, 0.3365], ["Ga", 0.5, 0.0, 0.3365], ["Ga", 0.6667, 0.3333, 0.3365], ["Ga", 0.8333, 0.6667, 0.3365], ["Ga", 0.8333, 0.1667, 0.3365], ["N", 0.1667, 0.6667, 0.3243], ["N", 0.3333, 1.0, 0.3243], ["N", 0.1667, 0.1667, 0.3243], ["N", 0.3333, 0.5, 0.3243], ["N", 0.5, 0.8333, 0.3243], ["N", 0.5, 0.3333, 0.3243], ["N", 0.6667, 0.6667, 0.3243], ["N", 0.8333, 1.0, 0.3243], ["N", 0.6667, 0.1667, 0.3243], ["N", 0.8333, 0.5, 0.3243], ["N", 0.0, 0.8333, 0.3243], ["N", 1.0, 0.3333, 0.3243], ["H", 0.3333, 1.0, 0.3048], ["H", 0.1667, 0.1667, 0.3048], ["H", 0.3333, 0.5, 0.3048], ["H", 0.5, 0.8333, 0.3048], ["H", 0.6667, 0.6667, 0.3048], ["H", 0.6667, 0.1667, 0.3048], ["H", 0.8333, 0.5, 0.3048], ["H", 0.0, 0.8333, 0.3048], ["H", 1.0, 0.3333, 0.3048], ["Ga", 0.9968, 0.4971, 0.0009], ["Ga", 0.1738, 0.8463, 0.9977], ["Ga", 0.9993, 0.0055, 1.0], ["Ga", 0.1658, 0.3409, 0.9956], ["Ga", 0.3298, 0.6684, 0.0057], ["Ga", 0.3345, 0.1761, 0.9995], ["Ga", 0.504, 0.5055, 0.0068], ["Ga", 0.6709, 0.8375, 0.9974], ["Ga", 0.4989, 0.0037, 0.0071], ["Ga", 0.6659, 0.3352, 0.0021], ["Ga", 0.8357, 0.666, 0.997], ["Ga", 0.8325, 0.1678, 0.0003], ["N", 0.1652, 0.6711, 0.0121], ["N", 0.336, 0.0102, 0.0132], ["N", 0.1675, 0.1745, 0.0112], ["N", 0.3344, 0.5035, 0.0122], ["N", 0.5007, 0.8351, 0.0113], ["N", 0.4988, 0.3369, 0.0134], ["N", 0.6707, 0.6721, 0.0119], ["N", 0.8311, 0.9996, 0.0126], ["N", 0.6661, 0.168, 0.0136], ["N", 0.8326, 0.5017, 0.0131], ["N", 0.0012, 0.8368, 0.0113], ["N", 0.0009, 0.3343, 0.0126], ["Ga", 0.1641, 0.6673, 0.0498], ["Ga", 0.331, 0.0008, 0.0503], ["Ga", 0.1661, 0.1677, 0.0486], ["Ga", 0.331, 0.4977, 0.0505], ["Ga", 0.5022, 0.8333, 0.0505], ["Ga", 0.4994, 0.3317, 0.0506], ["Ga", 0.6705, 0.6696, 0.0496], ["Ga", 0.8339, 0.0002, 0.0493], ["Ga", 0.6692, 0.1686, 0.0507], ["Ga", 0.8338, 0.5015, 0.0496], ["Ga", 0.9997, 0.8337, 0.0484], ["Ga", 0.0006, 0.3333, 0.0492], ["N", 0.0, 0.5, 0.0616], ["N", 0.1667, 0.8333, 0.0616], ["N", 0.0, 0.0, 0.0616], ["N", 0.1667, 0.3333, 0.0616], ["N", 0.3333, 0.6667, 0.0616], ["N", 0.3333, 0.1667, 0.0616], ["N", 0.5, 0.5, 0.0616], ["N", 0.6667, 0.8333, 0.0616], ["N", 0.5, 0.0, 0.0616], ["N", 0.6667, 0.3333, 0.0616], ["N", 0.8333, 0.6667, 0.0616], ["N", 0.8333, 0.1667, 0.0616], ["Ga", 0.0, 0.5, 0.0989], ["Ga", 0.1667, 0.8333, 0.0989], ["Ga", 0.0, 0.0, 0.0989], ["Ga", 0.1667, 0.3333, 0.0989], ["Ga", 0.3333, 0.6667, 0.0989], ["Ga", 0.3333, 0.1667, 0.0989], ["Ga", 0.5, 0.5, 0.0989], ["Ga", 0.6667, 0.8333, 0.0989], ["Ga", 0.5, 0.0, 0.0989], ["Ga", 0.6667, 0.3333, 0.0989], ["Ga", 0.8333, 0.6667, 0.0989], ["Ga", 0.8333, 0.1667, 0.0989], ["N", 0.1667, 0.6667, 0.1111], ["N", 0.3333, 1.0, 0.1111], ["N", 0.1667, 0.1667, 0.1111], ["N", 0.3333, 0.5, 0.1111], ["N", 0.5, 0.8333, 0.1111], ["N", 0.5, 0.3333, 0.1111], ["N", 0.6667, 0.6667, 0.1111], ["N", 0.8333, 1.0, 0.1111], ["N", 0.6667, 0.1667, 0.1111], ["N", 0.8333, 0.5, 0.1111], ["N", 0.0, 0.8333, 0.1111], ["N", 1.0, 0.3333, 0.1111], ["Ga", 0.1667, 0.6667, 0.1484], ["Ga", 0.3333, 1.0, 0.1484], ["Ga", 0.1667, 0.1667, 0.1484], ["Ga", 0.3333, 0.5, 0.1484], ["Ga", 0.5, 0.8333, 0.1484], ["Ga", 0.5, 0.3333, 0.1484], ["Ga", 0.6667, 0.6667, 0.1484], ["Ga", 0.8333, 1.0, 0.1484], ["Ga", 0.6667, 0.1667, 0.1484], ["Ga", 0.8333, 0.5, 0.1484], ["Ga", 0.0, 0.8333, 0.1484], ["Ga", 1.0, 0.3333, 0.1484], ["N", 0.0, 0.5, 0.1606], ["N", 0.1667, 0.8333, 0.1606], ["N", 0.0, 0.0, 0.1606], ["N", 0.1667, 0.3333, 0.1606], ["N", 0.3333, 0.6667, 0.1606], ["N", 0.3333, 0.1667, 0.1606], ["N", 0.5, 0.5, 0.1606], ["N", 0.6667, 0.8333, 0.1606], ["N", 0.5, 0.0, 0.1606], ["N", 0.6667, 0.3333, 0.1606], ["N", 0.8333, 0.6667, 0.1606], ["N", 0.8333, 0.1667, 0.1606], ["Ga", 0.0, 0.5, 0.1978], ["Ga", 0.1667, 0.8333, 0.1978], ["Ga", 0.0, 0.0, 0.1978], ["Ga", 0.1667, 0.3333, 0.1978], ["Ga", 0.3333, 0.6667, 0.1978], ["Ga", 0.3333, 0.1667, 0.1978], ["Ga", 0.5, 0.5, 0.1978], ["Ga", 0.6667, 0.8333, 0.1978], ["Ga", 0.5, 0.0, 0.1978], ["Ga", 0.6667, 0.3333, 0.1978], ["Ga", 0.8333, 0.6667, 0.1978], ["Ga", 0.8333, 0.1667, 0.1978], ["N", 0.1667, 0.6667, 0.21], ["N", 0.3333, 1.0, 0.21], ["N", 0.1667, 0.1667, 0.21], ["N", 0.3333, 0.5, 0.21], ["N", 0.5, 0.8333, 0.21], ["N", 0.5, 0.3333, 0.21], ["N", 0.6667, 0.6667, 0.21], ["N", 0.8333, 1.0, 0.21], ["N", 0.6667, 0.1667, 0.21], ["N", 0.8333, 0.5, 0.21], ["N", 0.0, 0.8333, 0.21], ["N", 1.0, 0.3333, 0.21], ["H", 0.3333, 1.0, 0.2294], ["H", 0.1667, 0.1667, 0.2294], ["H", 0.3333, 0.5, 0.2294], ["H", 0.5, 0.8333, 0.2294], ["H", 0.6667, 0.6667, 0.2294], ["H", 0.6667, 0.1667, 0.2294], ["H", 0.8333, 0.5, 0.2294], ["H", 0.0, 0.8333, 0.2294], ["H", 1.0, 0.3333, 0.2294], ["N", 0.8432, 0.797, 0.9117], ["N", 0.1697, 0.3687, 0.9609], ["O", 0.3297, 0.5238, 0.6684], ["N", 0.9494, 0.2738, 0.9153], ["O", 0.5372, 0.6312, 0.6219], ["O", 0.6646, 0.3234, 0.5699], ["O", 0.1021, 0.6822, 0.7935], ["Mg", 0.832, 0.378, 0.5907], ["Mg", 0.5627, 0.0628, 0.8794], ["N", 0.9659, 0.5459, 0.7457], ["Mg", 0.9888, 0.1957, 0.9502], ["Sr", 0.1504, 0.5511, 0.8785], ["Mg", 0.0473, 0.6938, 0.9527], ["Sr", 0.2873, 0.3823, 0.7632], ["N", 0.0685, 0.9033, 0.6227], ["N", 0.5447, 0.9594, 0.5717], ["Mg", 0.7629, 0.2886, 0.9101], ["Sr", 0.1574, 0.4652, 0.7008], ["Sr", 0.6926, 0.0109, 0.9328], ["Sr", 0.7669, 0.2189, 0.819], ["Mg", 0.8067, 0.464, 0.9525], ["Mg", 0.8461, 0.4305, 0.7169], ["Mg", 0.0915, 0.871, 0.7978], ["Mg", 0.733, 0.7507, 0.6298], ["O", 0.6239, 0.2316, 0.8561], ["Sr", 0.6033, 0.4856, 0.8081], ["Sr", 0.1462, 0.2521, 0.8326], ["Sr", 0.8367, 0.5521, 0.6642], ["N", 0.0667, 0.2588, 0.7355], ["Sr", 0.296, 0.8939, 0.9168], ["O", 0.9048, 0.8648, 0.8011], ["Sr", 0.5412, 0.2156, 0.6926], ["N", 0.1319, 0.0399, 0.6295], ["O", 0.5298, 0.347, 0.6562], ["Mg", 0.846, 0.8371, 0.9506], ["Sr", 0.2559, 0.2889, 0.6464], ["Mg", 0.2198, 0.4741, 0.583], ["Sr", 0.3163, 0.3359, 0.9314], ["Mg", 0.2454, 0.002, 0.736], ["O", 0.7962, 0.449, 0.623], ["O", 0.0139, 0.073, 0.8677], ["O", 0.2869, 0.6571, 0.8353], ["Sr", 0.6056, 0.0685, 0.7587], ["Mg", 0.17, 0.6963, 0.753], ["N", 0.613, 0.6332, 0.8491], ["Mg", 0.99, 0.9912, 0.9019], ["Mg", 0.2218, 0.8059, 0.8467], ["O", 0.8023, 0.4434, 0.8085], ["Mg", 0.4712, 0.6605, 0.8285], ["N", 0.0331, 0.7125, 0.866], ["N", 0.3318, 0.3721, 0.5659], ["O", 0.4701, 0.1413, 0.612], ["Sr", 0.3694, 0.8391, 0.7985], ["Mg", 0.1066, 0.5153, 0.815], ["Sr", 0.5431, 0.4109, 0.8755], ["Mg", 0.1542, 0.1695, 0.7123], ["O", 0.7342, 0.6097, 0.769], ["N", 0.2569, 0.9728, 0.8226], ["O", 0.3574, 0.7829, 0.6226], ["O", 0.0536, 0.1937, 0.6788], ["Sr", 0.2242, 0.0454, 0.8685], ["N", 0.2082, 0.8736, 0.9631], ["O", 0.8171, 0.1573, 0.9666], ["Sr", 0.5504, 0.5487, 0.6766], ["Mg", 0.623, 0.2642, 0.6353], ["O", 0.7705, 0.1985, 0.6074], ["Mg", 0.9146, 0.1852, 0.8774], ["O", 0.9355, 0.4255, 0.6851], ["O", 0.1663, 0.0094, 0.7694], ["Sr", 0.5897, 0.756, 0.5788], ["Sr", 0.3059, 0.954, 0.6384], ["O", 0.9988, 0.0203, 0.9637], ["Mg", 0.3472, 0.8214, 0.5841], ["O", 0.654, 0.1428, 0.66], ["O", 0.0966, 0.3616, 0.7924], ["Sr", 0.8448, 0.1284, 0.7123], ["Mg", 0.7194, 0.7811, 0.7804], ["Mg", 0.0496, 0.4119, 0.7563], ["O", 0.4282, 0.3045, 0.7838], ["O", 0.1708, 0.4115, 0.6185], ["O", 0.674, 0.8311, 0.9632], ["O", 0.7121, 0.5, 0.7068], ["O", 0.9868, 0.5056, 0.9663], ["O", 0.076, 0.9579, 0.7126], ["Mg", 0.5945, 0.1416, 0.5854], ["Mg", 0.0731, 0.457, 0.9386], ["O", 0.3411, 0.6559, 0.5689], ["Sr", 0.5824, 0.4551, 0.5959], ["O", 0.3664, 0.2621, 0.848], ["O", 0.7989, 0.9241, 0.6116], ["Sr", 0.9824, 0.0649, 0.7688], ["O", 0.782, 0.4781, 0.9135], ["Mg", 0.171, 0.0261, 0.9517], ["O", 0.5165, 0.6995, 0.7923], ["N", 0.7992, 0.677, 0.5779], ["Sr", 0.5887, 0.3752, 0.7468], ["O", 0.7016, 0.2404, 0.7273], ["O", 0.5171, 0.5277, 0.9126], ["O", 0.7769, 0.7364, 0.6644], ["O", 0.7156, 0.0189, 0.8832], ["Sr", 0.8791, 0.8242, 0.8456], ["O", 0.0151, 0.4646, 0.5737], ["Mg", 0.7023, 0.5995, 0.927], ["O", 0.3682, 0.9183, 0.873], ["O", 0.3456, 0.1904, 0.9642], ["O", 0.1823, 0.0631, 0.9153], ["N", 0.9946, 0.3581, 0.8494], ["O", 0.1004, 0.6375, 0.9203], ["O", 0.5338, 0.1064, 0.8004], ["O", 0.3526, 0.2133, 0.7224], ["Sr", 0.9895, 0.9518, 0.6692], ["Mg", 0.9493, 0.6753, 0.9009], ["Sr", 0.9209, 0.2926, 0.6497], ["Mg", 0.9251, 0.8768, 0.5902], ["Mg", 0.8976, 0.5697, 0.7803], ["Mg", 0.4537, 0.1456, 0.8328], ["Sr", 0.0184, 0.6754, 0.5998], ["Sr", 0.9612, 0.1702, 0.5944], ["N", 0.3537, 0.8963, 0.7504], ["Mg", 0.5043, 0.1851, 0.9481], ["Sr", 0.6156, 0.9701, 0.6266], ["Sr", 0.4775, 0.7508, 0.7423], ["Sr", 0.8723, 0.7286, 0.7302], ["Sr", 0.6211, 0.7593, 0.8882], ["Sr", 0.8495, 0.4759, 0.8524], ["O", 0.6469, 0.3221, 0.968], ["N", 0.7371, 0.9278, 0.7518], ["N", 0.1906, 0.8563, 0.5742], ["O", 0.0191, 0.0381, 0.5685], ["Mg", 0.3446, 0.1022, 0.7877], ["N", 0.5574, 0.121, 0.9176], ["Mg", 0.3462, 0.6022, 0.6334], ["O", 0.247, 0.5666, 0.7459], ["N", 0.8366, 0.6563, 0.9613], ["Sr", 0.2563, 0.0988, 0.5845]]}, "structure_after_r2scan": {"lattice_angstrom": [[9.567, 5.524, 0.0], [-9.567, 5.524, 0.0], [0.0, 0.0, 52.514]], "sites_fractional": [["Ga", 0.0012, 0.4966, 0.5364], ["Ga", 0.1655, 0.8316, 0.538], ["Ga", 0.9982, 0.993, 0.5346], ["Ga", 0.1858, 0.3256, 0.5347], ["Ga", 0.327, 0.6582, 0.5329], ["Ga", 0.3387, 0.1807, 0.5323], ["Ga", 0.4795, 0.4761, 0.5339], ["Ga", 0.6645, 0.8301, 0.524], ["Ga", 0.5034, 0.9899, 0.5374], ["Ga", 0.6693, 0.3278, 0.5341], ["Ga", 0.8251, 0.6635, 0.5409], ["Ga", 0.836, 0.164, 0.5362], ["N", 0.1634, 0.6639, 0.5226], ["N", 0.3384, 0.0048, 0.5243], ["N", 0.1613, 0.1549, 0.5203], ["N", 0.3311, 0.498, 0.5199], ["N", 0.4936, 0.8252, 0.5205], ["N", 0.5105, 0.3332, 0.5199], ["N", 0.6561, 0.6553, 0.5236], ["N", 0.8341, 0.9974, 0.5215], ["N", 0.6684, 0.1604, 0.5225], ["N", 0.8353, 0.5, 0.5245], ["N", 0.9933, 0.8243, 0.5237], ["N", 0.0099, 0.3317, 0.5241], ["Ga", 0.1649, 0.6664, 0.4856], ["Ga", 0.3337, 0.0003, 0.4864], ["Ga", 0.1658, 0.1654, 0.484], ["Ga", 0.3328, 0.5, 0.4838], ["Ga", 0.4959, 0.8329, 0.4836], ["Ga", 0.5017, 0.3329, 0.4837], ["Ga", 0.6661, 0.6608, 0.485], ["Ga", 0.8372, 0.0036, 0.4839], ["Ga", 0.6664, 0.1656, 0.4855], ["Ga", 0.8343, 0.5009, 0.4865], ["Ga", 0.9992, 0.8312, 0.4865], ["Ga", 0.0023, 0.3343, 0.4859], ["N", 0.0, 0.5, 0.4726], ["N", 0.1667, 0.8333, 0.4726], ["N", 0.0, 0.0, 0.4726], ["N", 0.1667, 0.3333, 0.4726], ["N", 0.3333, 0.6667, 0.4726], ["N", 0.3333, 0.1667, 0.4726], ["N", 0.5, 0.5, 0.4726], ["N", 0.6667, 0.8333, 0.4726], ["N", 0.5, 0.0, 0.4726], ["N", 0.6667, 0.3333, 0.4726], ["N", 0.8333, 0.6667, 0.4726], ["N", 0.8333, 0.1667, 0.4726], ["Ga", 0.0, 0.5, 0.4354], ["Ga", 0.1667, 0.8333, 0.4354], ["Ga", 0.0, 0.0, 0.4354], ["Ga", 0.1667, 0.3333, 0.4354], ["Ga", 0.3333, 0.6667, 0.4354], ["Ga", 0.3333, 0.1667, 0.4354], ["Ga", 0.5, 0.5, 0.4354], ["Ga", 0.6667, 0.8333, 0.4354], ["Ga", 0.5, 0.0, 0.4354], ["Ga", 0.6667, 0.3333, 0.4354], ["Ga", 0.8333, 0.6667, 0.4354], ["Ga", 0.8333, 0.1667, 0.4354], ["N", 0.1667, 0.6667, 0.4232], ["N", 0.3333, 1.0, 0.4232], ["N", 0.1667, 0.1667, 0.4232], ["N", 0.3333, 0.5, 0.4232], ["N", 0.5, 0.8333, 0.4232], ["N", 0.5, 0.3333, 0.4232], ["N", 0.6667, 0.6667, 0.4232], ["N", 0.8333, 1.0, 0.4232], ["N", 0.6667, 0.1667, 0.4232], ["N", 0.8333, 0.5, 0.4232], ["N", 0.0, 0.8333, 0.4232], ["N", 1.0, 0.3333, 0.4232], ["Ga", 0.1667, 0.6667, 0.3859], ["Ga", 0.3333, 1.0, 0.3859], ["Ga", 0.1667, 0.1667, 0.3859], ["Ga", 0.3333, 0.5, 0.3859], ["Ga", 0.5, 0.8333, 0.3859], ["Ga", 0.5, 0.3333, 0.3859], ["Ga", 0.6667, 0.6667, 0.3859], ["Ga", 0.8333, 1.0, 0.3859], ["Ga", 0.6667, 0.1667, 0.3859], ["Ga", 0.8333, 0.5, 0.3859], ["Ga", 0.0, 0.8333, 0.3859], ["Ga", 1.0, 0.3333, 0.3859], ["N", 0.0, 0.5, 0.3737], ["N", 0.1667, 0.8333, 0.3737], ["N", 0.0, 0.0, 0.3737], ["N", 0.1667, 0.3333, 0.3737], ["N", 0.3333, 0.6667, 0.3737], ["N", 0.3333, 0.1667, 0.3737], ["N", 0.5, 0.5, 0.3737], ["N", 0.6667, 0.8333, 0.3737], ["N", 0.5, 0.0, 0.3737], ["N", 0.6667, 0.3333, 0.3737], ["N", 0.8333, 0.6667, 0.3737], ["N", 0.8333, 0.1667, 0.3737], ["Ga", 0.0, 0.5, 0.3365], ["Ga", 0.1667, 0.8333, 0.3365], ["Ga", 0.0, 0.0, 0.3365], ["Ga", 0.1667, 0.3333, 0.3365], ["Ga", 0.3333, 0.6667, 0.3365], ["Ga", 0.3333, 0.1667, 0.3365], ["Ga", 0.5, 0.5, 0.3365], ["Ga", 0.6667, 0.8333, 0.3365], ["Ga", 0.5, 0.0, 0.3365], ["Ga", 0.6667, 0.3333, 0.3365], ["Ga", 0.8333, 0.6667, 0.3365], ["Ga", 0.8333, 0.1667, 0.3365], ["N", 0.1667, 0.6667, 0.3243], ["N", 0.3333, 1.0, 0.3243], ["N", 0.1667, 0.1667, 0.3243], ["N", 0.3333, 0.5, 0.3243], ["N", 0.5, 0.8333, 0.3243], ["N", 0.5, 0.3333, 0.3243], ["N", 0.6667, 0.6667, 0.3243], ["N", 0.8333, 1.0, 0.3243], ["N", 0.6667, 0.1667, 0.3243], ["N", 0.8333, 0.5, 0.3243], ["N", 0.0, 0.8333, 0.3243], ["N", 1.0, 0.3333, 0.3243], ["H", 0.3333, 1.0, 0.3048], ["H", 0.1667, 0.1667, 0.3048], ["H", 0.3333, 0.5, 0.3048], ["H", 0.5, 0.8333, 0.3048], ["H", 0.6667, 0.6667, 0.3048], ["H", 0.6667, 0.1667, 0.3048], ["H", 0.8333, 0.5, 0.3048], ["H", 0.0, 0.8333, 0.3048], ["H", 1.0, 0.3333, 0.3048], ["Ga", 0.998, 0.4989, 0.0006], ["Ga", 0.177, 0.8505, 0.9971], ["Ga", 0.9985, 0.0074, 0.9995], ["Ga", 0.1659, 0.3424, 0.9952], ["Ga", 0.3324, 0.6712, 0.0054], ["Ga", 0.3336, 0.1741, 0.9998], ["Ga", 0.5039, 0.5055, 0.0068], ["Ga", 0.6681, 0.837, 0.9976], ["Ga", 0.4996, 0.006, 0.9982], ["Ga", 0.6652, 0.3339, 0.0018], ["Ga", 0.8362, 0.6684, 0.9968], ["Ga", 0.8299, 0.1691, 0.9999], ["N", 0.166, 0.6726, 0.0116], ["N", 0.3372, 0.01, 0.0128], ["N", 0.1667, 0.1752, 0.011], ["N", 0.3341, 0.5037, 0.0121], ["N", 0.5018, 0.8374, 0.0114], ["N", 0.4987, 0.337, 0.0134], ["N", 0.6711, 0.6724, 0.0118], ["N", 0.8309, 0.0012, 0.0121], ["N", 0.6653, 0.1683, 0.0132], ["N", 0.833, 0.5031, 0.0125], ["N", 0.0018, 0.8391, 0.0108], ["N", 0.0009, 0.3355, 0.0122], ["Ga", 0.1644, 0.6679, 0.0494], ["Ga", 0.3337, 0.0008, 0.0492], ["Ga", 0.1661, 0.1677, 0.0484], ["Ga", 0.3309, 0.4983, 0.0502], ["Ga", 0.5026, 0.8362, 0.0494], ["Ga", 0.4995, 0.3314, 0.0504], ["Ga", 0.6706, 0.6701, 0.0495], ["Ga", 0.8337, 0.0006, 0.049], ["Ga", 0.6667, 0.1662, 0.0496], ["Ga", 0.8334, 0.5011, 0.0492], ["Ga", 0.0005, 0.8344, 0.0481], ["Ga", 0.0, 0.333, 0.0489], ["N", 0.0, 0.5, 0.0616], ["N", 0.1667, 0.8333, 0.0616], ["N", 0.0, 0.0, 0.0616], ["N", 0.1667, 0.3333, 0.0616], ["N", 0.3333, 0.6667, 0.0616], ["N", 0.3333, 0.1667, 0.0616], ["N", 0.5, 0.5, 0.0616], ["N", 0.6667, 0.8333, 0.0616], ["N", 0.5, 0.0, 0.0616], ["N", 0.6667, 0.3333, 0.0616], ["N", 0.8333, 0.6667, 0.0616], ["N", 0.8333, 0.1667, 0.0616], ["Ga", 0.0, 0.5, 0.0989], ["Ga", 0.1667, 0.8333, 0.0989], ["Ga", 0.0, 0.0, 0.0989], ["Ga", 0.1667, 0.3333, 0.0989], ["Ga", 0.3333, 0.6667, 0.0989], ["Ga", 0.3333, 0.1667, 0.0989], ["Ga", 0.5, 0.5, 0.0989], ["Ga", 0.6667, 0.8333, 0.0989], ["Ga", 0.5, 0.0, 0.0989], ["Ga", 0.6667, 0.3333, 0.0989], ["Ga", 0.8333, 0.6667, 0.0989], ["Ga", 0.8333, 0.1667, 0.0989], ["N", 0.1667, 0.6667, 0.1111], ["N", 0.3333, 1.0, 0.1111], ["N", 0.1667, 0.1667, 0.1111], ["N", 0.3333, 0.5, 0.1111], ["N", 0.5, 0.8333, 0.1111], ["N", 0.5, 0.3333, 0.1111], ["N", 0.6667, 0.6667, 0.1111], ["N", 0.8333, 1.0, 0.1111], ["N", 0.6667, 0.1667, 0.1111], ["N", 0.8333, 0.5, 0.1111], ["N", 0.0, 0.8333, 0.1111], ["N", 1.0, 0.3333, 0.1111], ["Ga", 0.1667, 0.6667, 0.1484], ["Ga", 0.3333, 1.0, 0.1484], ["Ga", 0.1667, 0.1667, 0.1484], ["Ga", 0.3333, 0.5, 0.1484], ["Ga", 0.5, 0.8333, 0.1484], ["Ga", 0.5, 0.3333, 0.1484], ["Ga", 0.6667, 0.6667, 0.1484], ["Ga", 0.8333, 1.0, 0.1484], ["Ga", 0.6667, 0.1667, 0.1484], ["Ga", 0.8333, 0.5, 0.1484], ["Ga", 0.0, 0.8333, 0.1484], ["Ga", 1.0, 0.3333, 0.1484], ["N", 0.0, 0.5, 0.1606], ["N", 0.1667, 0.8333, 0.1606], ["N", 0.0, 0.0, 0.1606], ["N", 0.1667, 0.3333, 0.1606], ["N", 0.3333, 0.6667, 0.1606], ["N", 0.3333, 0.1667, 0.1606], ["N", 0.5, 0.5, 0.1606], ["N", 0.6667, 0.8333, 0.1606], ["N", 0.5, 0.0, 0.1606], ["N", 0.6667, 0.3333, 0.1606], ["N", 0.8333, 0.6667, 0.1606], ["N", 0.8333, 0.1667, 0.1606], ["Ga", 0.0, 0.5, 0.1978], ["Ga", 0.1667, 0.8333, 0.1978], ["Ga", 0.0, 0.0, 0.1978], ["Ga", 0.1667, 0.3333, 0.1978], ["Ga", 0.3333, 0.6667, 0.1978], ["Ga", 0.3333, 0.1667, 0.1978], ["Ga", 0.5, 0.5, 0.1978], ["Ga", 0.6667, 0.8333, 0.1978], ["Ga", 0.5, 0.0, 0.1978], ["Ga", 0.6667, 0.3333, 0.1978], ["Ga", 0.8333, 0.6667, 0.1978], ["Ga", 0.8333, 0.1667, 0.1978], ["N", 0.1667, 0.6667, 0.21], ["N", 0.3333, 1.0, 0.21], ["N", 0.1667, 0.1667, 0.21], ["N", 0.3333, 0.5, 0.21], ["N", 0.5, 0.8333, 0.21], ["N", 0.5, 0.3333, 0.21], ["N", 0.6667, 0.6667, 0.21], ["N", 0.8333, 1.0, 0.21], ["N", 0.6667, 0.1667, 0.21], ["N", 0.8333, 0.5, 0.21], ["N", 0.0, 0.8333, 0.21], ["N", 1.0, 0.3333, 0.21], ["H", 0.3333, 1.0, 0.2294], ["H", 0.1667, 0.1667, 0.2294], ["H", 0.3333, 0.5, 0.2294], ["H", 0.5, 0.8333, 0.2294], ["H", 0.6667, 0.6667, 0.2294], ["H", 0.6667, 0.1667, 0.2294], ["H", 0.8333, 0.5, 0.2294], ["H", 0.0, 0.8333, 0.2294], ["H", 1.0, 0.3333, 0.2294], ["N", 0.8396, 0.7964, 0.9105], ["N", 0.1702, 0.3718, 0.9603], ["O", 0.3066, 0.5081, 0.668], ["N", 0.9527, 0.2834, 0.914], ["O", 0.5019, 0.6052, 0.6185], ["O", 0.6547, 0.3109, 0.5695], ["O", 0.0897, 0.6897, 0.7913], ["Mg", 0.8202, 0.3655, 0.591], ["Mg", 0.5688, 0.0743, 0.88], ["N", 0.9409, 0.5155, 0.7473], ["Mg", 0.9887, 0.1999, 0.9493], ["Sr", 0.1436, 0.5429, 0.8781], ["Mg", 0.0488, 0.6966, 0.9524], ["Sr", 0.266, 0.3305, 0.7549], ["N", 0.0519, 0.8896, 0.6224], ["N", 0.5294, 0.9472, 0.5712], ["Mg", 0.7627, 0.2897, 0.9132], ["Sr", 0.134, 0.4546, 0.7011], ["Sr", 0.6781, 0.004, 0.9351], ["Sr", 0.7625, 0.2155, 0.8181], ["Mg", 0.8065, 0.4695, 0.9534], ["Mg", 0.83, 0.417, 0.7167], ["Mg", 0.078, 0.8802, 0.7964], ["Mg", 0.6818, 0.7244, 0.6326], ["O", 0.6263, 0.2326, 0.8549], ["Sr", 0.578, 0.4541, 0.8127], ["Sr", 0.1312, 0.2437, 0.8304], ["Sr", 0.8002, 0.5376, 0.6647], ["N", 0.0322, 0.2375, 0.7326], ["Sr", 0.2949, 0.9042, 0.915], ["O", 0.8959, 0.8794, 0.8017], ["Sr", 0.5175, 0.2093, 0.6953], ["N", 0.1174, 0.0366, 0.6295], ["O", 0.5179, 0.3441, 0.6573], ["Mg", 0.8447, 0.8391, 0.9503], ["Sr", 0.2337, 0.2754, 0.6467], ["Mg", 0.1725, 0.4786, 0.5841], ["Sr", 0.3239, 0.3385, 0.9329], ["Mg", 0.2195, 0.9927, 0.7351], ["O", 0.7755, 0.4353, 0.6228], ["O", 0.0049, 0.0719, 0.8671], ["O", 0.2735, 0.6566, 0.834], ["Sr", 0.5783, 0.0451, 0.7578], ["Mg", 0.1454, 0.6764, 0.7522], ["N", 0.6021, 0.6327, 0.8483], ["Mg", 0.9846, 0.9926, 0.9019], ["Mg", 0.2097, 0.8098, 0.8465], ["O", 0.794, 0.4382, 0.8089], ["Mg", 0.4662, 0.6725, 0.8284], ["N", 0.0261, 0.7079, 0.8654], ["N", 0.3399, 0.3288, 0.5597], ["O", 0.4586, 0.1193, 0.6134], ["Sr", 0.3428, 0.8349, 0.7977], ["Mg", 0.091, 0.5006, 0.8154], ["Sr", 0.5389, 0.4093, 0.876], ["Mg", 0.1098, 0.1421, 0.7088], ["O", 0.7318, 0.6122, 0.7721], ["N", 0.2404, 0.9718, 0.8213], ["O", 0.3322, 0.7666, 0.6225], ["O", 0.0198, 0.1747, 0.6759], ["Sr", 0.219, 0.0608, 0.8675], ["N", 0.2079, 0.8775, 0.9618], ["O", 0.8186, 0.1626, 0.9657], ["Sr", 0.5152, 0.5217, 0.6832], ["Mg", 0.6022, 0.2527, 0.637], ["O", 0.7604, 0.1862, 0.6081], ["Mg", 0.9088, 0.1849, 0.8776], ["O", 0.9199, 0.4306, 0.684], ["O", 0.1592, 0.0325, 0.7686], ["Sr", 0.5772, 0.7461, 0.5792], ["Sr", 0.2795, 0.941, 0.6409], ["O", 0.9967, 0.0232, 0.9629], ["Mg", 0.3338, 0.8083, 0.5843], ["O", 0.6363, 0.1342, 0.6615], ["O", 0.0628, 0.3351, 0.7918], ["Sr", 0.8077, 0.0992, 0.7106], ["Mg", 0.7109, 0.7755, 0.7826], ["Mg", 0.0306, 0.3903, 0.7564], ["O", 0.4266, 0.3088, 0.7807], ["O", 0.1439, 0.3983, 0.6176], ["O", 0.6715, 0.8276, 0.9631], ["O", 0.6863, 0.4816, 0.7091], ["O", 0.9877, 0.5086, 0.9657], ["O", 0.0484, 0.9367, 0.7096], ["Mg", 0.586, 0.1301, 0.586], ["Mg", 0.0758, 0.4615, 0.9384], ["O", 0.3269, 0.6364, 0.5684], ["Sr", 0.5711, 0.4408, 0.5954], ["O", 0.3729, 0.2667, 0.8448], ["O", 0.7673, 0.8974, 0.6135], ["Sr", 0.9559, 0.0651, 0.7689], ["O", 0.7834, 0.4802, 0.9136], ["Mg", 0.1692, 0.0297, 0.9515], ["O", 0.5165, 0.7373, 0.7931], ["N", 0.7813, 0.6664, 0.5761], ["Sr", 0.6235, 0.3833, 0.7533], ["O", 0.6817, 0.2207, 0.727], ["O", 0.5177, 0.5297, 0.9121], ["O", 0.7285, 0.7151, 0.6668], ["O", 0.7106, 0.0168, 0.8834], ["Sr", 0.8716, 0.8201, 0.8463], ["O", 0.9992, 0.4726, 0.5729], ["Mg", 0.7026, 0.6008, 0.9269], ["O", 0.3748, 0.9544, 0.8679], ["O", 0.3434, 0.1899, 0.9644], ["O", 0.1786, 0.0655, 0.9145], ["N", 0.9905, 0.3553, 0.8479], ["O", 0.1043, 0.6437, 0.9194], ["O", 0.5211, 0.1016, 0.7994], ["O", 0.3118, 0.2016, 0.7177], ["Sr", 0.9544, 0.9319, 0.665], ["Mg", 0.9498, 0.6772, 0.9011], ["Sr", 0.901, 0.2863, 0.6502], ["Mg", 0.9008, 0.8579, 0.5927], ["Mg", 0.8914, 0.5709, 0.7815], ["Mg", 0.4441, 0.1124, 0.8358], ["Sr", 0.0057, 0.6718, 0.6013], ["Sr", 0.9474, 0.1453, 0.5978], ["N", 0.3271, 0.879, 0.7473], ["Mg", 0.5001, 0.1671, 0.9515], ["Sr", 0.5921, 0.9639, 0.6281], ["Sr", 0.4586, 0.7276, 0.7473], ["Sr", 0.8364, 0.7373, 0.7295], ["Sr", 0.6163, 0.7598, 0.8886], ["Sr", 0.8433, 0.468, 0.8535], ["O", 0.6444, 0.3272, 0.9674], ["N", 0.7273, 0.8955, 0.7465], ["N", 0.1768, 0.8351, 0.573], ["O", 0.002, 0.0158, 0.5695], ["Mg", 0.3343, 0.1125, 0.7902], ["N", 0.5534, 0.1245, 0.9176], ["Mg", 0.3225, 0.586, 0.6334], ["O", 0.2294, 0.542, 0.7451], ["N", 0.8391, 0.6614, 0.9607], ["Sr", 0.2351, 0.0688, 0.587]]}, "definitions": "The barrier for holes is the channel's valence edge less the insulator's, and that for electrons is the insulator's conduction edge less the channel's. By our own rule, the glass's valence edge passes over one filled level for every 20 anions, which in oxides usually puts it 0.2 to 0.7 eV under the highest, and with nitrogen can put it further. Its conduction edge passes over up to as many empty levels that are spread over fewer than ten atoms.", "notes_on_the_results": {"known_limit": "Against 12 measured cases on GaN and SiC, ten of this method's conduction edges were within about 0.8 eV, as often high as low. MgO's was about 3 eV too low, and that of an oxide of Al and Ti 1.5 eV too high. So a change in the barrier for electrons between insulators was no better than predicting none. ", "why_null": "On GaN, this method put the conduction edge about 3 eV too low for MgO, and 1.5 eV too high for an oxide of Al and Ti, so it gives no barrier for electrons for insulators like those. Most of this design's stacks have no gap, so charge can cross their interfaces and pin the line-up. The mean barriers are left null, as are those of each stack with no gap."}, "run_times": ["r²SCAN and HSE06 on the channel's crystal (4 atoms): 11 s on 16 vCPUs (Intel Xeon).", "melt, quench and vibrations of the glass with PET-MAD, 6 runs (116 atoms): 2,055 to 2,595 s each on 4 vCPUs (AMD EPYC).", "r²SCAN relaxation of the glass in the DFT code, 6 runs (116 atoms): 196 to 505 s each on 16 vCPUs (AMD EPYC, Intel Xeon).", "levels of the glass in the DFT code, once with HSE06 and twice with dielectric-dependent PBE0, 5 runs (116 atoms): 352 to 1,604 s each on 16 vCPUs (AMD EPYC, Intel Xeon).", "melt and quench of the insulator on the channel with PET-MAD, 10 runs (303 atoms): 872 to 2,038 s each on 16 vCPUs (AMD EPYC, Intel Xeon).", "r²SCAN relaxation of the stack in the DFT code, 10 runs (393 atoms): 488 to 1,512 s each on 16 vCPUs (AMD EPYC, Intel Xeon)."]}